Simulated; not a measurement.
{"formula": "Cs8Ga5H15", "space_group": "Fd-3", "property": "surface energy and band edges", "of": {"face": "(1 1 1)", "terminations": ["3 H (out of Cs3H3), with half a plane of Ga at 0.75 Å, 3 Cs (out of Cs3H) at 1.99 Å and 3 H at 2.95 Å beneath it as cut", "H (out of Cs3H), with 3 H at 0.96 Å, half a plane of Ga at 1.25 Å, 3 Cs (out of Cs3H3) at 1.99 Å and 3 Ga at 2.08 Å beneath it as cut"]}, "method": {"name": "r²SCAN on a slab", "program": "dft"}, "notes": ["The cut isn't flat, but goes round some atoms.", "The cut breaks 23.2 Cs–H (3.13 to 3.78 Å) and 0.8 Ga–Ga (2.49 Å) bonds per nm², for the two new faces together.", "The slab's two sides differ, so its energy and stress are their means, and any pair of numbers is in the order of the terminations.", "The slab is bare and stoichiometric. A learned potential (PET-OMat) chose its cut and starting positions, from which r²SCAN relaxed it, with its middle held.", "The remaining notes are on the crystal's structure and ground state.", "The gap in r²SCAN is typically 20 to 30% too narrow, by our tests."], "caution": "Some of these results are doubtful; see the notes after them.", "structure": {"origin_choice": 2, "cell": {"a": 17.268}, "sites": [["Cs", "16c", 0, 0, 0], ["Cs", "48f", 0.4496, 0.125, 0.125], ["Ga", "8a", 0.125, 0.125, 0.125], ["Ga", "32e", 0.2082, 0.2082, 0.2082], ["H", "8b", 0.625, 0.625, 0.625], ["H", "16d", 0.5, 0.5, 0.5], ["H", "96g", 0.0451, 0.0572, 0.3015]], "relaxed_in": "r²SCAN", "starting_structure": "a measured one, of the deuterated compound, from the Crystallography Open Database", "slab": {"atoms": 112, "thickness_A": 19.9, "surface_cell": {"a": 12.21, "b": 12.21, "gamma": 120.0}}}, "values": {"mean_surface_energy_J_per_m2": null, "ionisation_energy_eV": null, "electron_affinity_eV": null}, "ground_state": {"method": "r²SCAN", "program": "dft", "energy_above_hull_meV_per_atom": 0, "magnetic_order": "none"}, "notes_on_the_results": {"notes": ["More than 3.5 Å below the face, neighbouring atoms move 0.6 Å against each other as the slab relaxes, so it may no longer be a piece of this crystal. So its figures are unreliable, and none is given as a value."], "on_the_method": {"known_error": "None applies, since it gives no value."}}, "run_times": {"this_property": ["The learned potential PET-OMat, first guess at the structure, which DFT may not use (56 atoms): 12 s on 4 vCPUs (AMD EPYC).", "The learned potential PET-OMat, screening and relaxations of candidate slabs, 4 runs: from 3.5 min (at most 128 atoms, 1 face) to 8.3 min (at most 200 atoms, 3 faces) on 16 vCPUs (Intel Xeon), summing to 26 min.", "r²SCAN single point, 14 runs: from 15 s (56 atoms, 16 k-points) to 8.8 min (168 atoms, 25 k-points, cell with vacuum) on 16 vCPUs (AMD EPYC), summing to 28 min.", "r²SCAN single point, 2 runs (56 atoms, 12 k-points): 34 to 47 s each on 4 vCPUs (AMD EPYC).", "r²SCAN relaxation in a fixed cell, 5 runs (cell with vacuum): from 63 s (112 atoms, 4 k-points, 7 steps) to 5.6 min (168 atoms, 4 k-points, 14 steps) on 16 vCPUs, summing to 13 min.", "r²SCAN single point with band energies, 2 runs (168 atoms, 4 k-points, cell with vacuum): 5.1 min (bands at 12 k-points) and 5.8 min (bands at 14 k-points) on 16 vCPUs (AMD EPYC).", "r²SCAN single point with band energies (56 atoms, 2×2×2 k-mesh, bands at 1 k-point): 20 s on 4 vCPUs (AMD EPYC).", "HSE06 single point with band energies (56 atoms, 2×2×2 k-mesh, bands at 2 k-points): 34 s on 32 vCPUs (AMD EPYC).", "Together these used 21 vCPU-hours.", "These runs were for 5 cuts of its faces together."]}}